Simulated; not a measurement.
{"formula": "Y2PtSn", "space_group": "P2_1/m", "property": "Bader charges", "method": {"name": "r²SCAN, with Bader's analysis of the density", "program": "our DFT code", "known_error": "In our tests on over 100 crystals, our DFT code's and VASP's mean charges of an element differed by 0.01 e in the median, and by about 0.3 e at most, in perchlorates, where our DFT code's match a calculation with all the electrons."}, "notes": ["A Bader charge is not an oxidation state: in a salt it's usually smaller, and in an alloy it also counts how the atoms share the space.", "Our own script averages the atoms' charges, and gives any maximum of the density on a bond between two like atoms of a non-metal or metalloid to those atoms.", "Electrons between the atoms, as in an electride, count as an atom's unless the density has a maximum there.", "The values leave out spin–orbit coupling."], "structure": {"cell": {"a": 6.067, "b": 4.352, "c": 8.157, "beta": 111.22}, "sites": [["Y", "2e", 0.205, 0.25, 0.4472], ["Y", "2e", 0.2287, 0.25, 0.9051], ["Pt", "2e", 0.6669, 0.25, 0.2945], ["Sn", "2e", 0.6751, 0.25, 0.7925]], "relaxed_in": "r²SCAN", "starting_structure": "a calculated one from the Alexandria database"}, "values": {"mean_charges_e": {"Y": 1.71, "Pt": -2.06, "Sn": -1.35}, "mean_basin_volumes_Å3": {"Y": 16.5, "Pt": 32.5, "Sn": 34.9}}, "ground_state": {"method": "r²SCAN", "program": "our DFT code", "energy_above_hull_meV_per_atom": 0, "magnetic_order": "none"}, "run_times": {"this_property": ["Our DFT code, r²SCAN single point with Bader charges (8 atoms, 480 k-points): 14 s on 16 vCPUs (AMD EPYC)."]}}